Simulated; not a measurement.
{"material": "Sn(100) on HfGeO₄(001) (scheelite structure)", "family": "metal films on oxides and halides", "design": {"metal": "Sn(100)", "substrate": "HfGeO4(001)"}, "interface": "Sn(100) on HfGeO₄(001) (scheelite structure)", "metal_structure": "β-tin", "model": "A clean film on a clean face, at 0 K. It is strained to a common cell with at least six of its atoms to a layer, and never to a smaller one or a multiple of that, even where the two lattices match, so it usually meets the face at many different sites. The work of adhesion is the work to part them, or twice the metal's surface energy if that is less. The contact angle follows from it by the Young–Dupré equation.", "method": "r²SCAN+rVV10 with PAW at 450 eV, in the DFT code. The learned potential PET-MAD searched for the face's reconstruction and the film's placing, and DFT relaxed the lowest that it found, with the ceramic's lower half held and the film's outer layers rigid. There is no dipole correction. Each material's crystal and surface energy, and an insulator's band edges, were calculated once beforehand, and aren't among this design's timed runs.", "check_against_measurements": {"summary": "The work of adhesion was compared with published wetting, mostly read at second hand (Harding 1970, Ogino 1973, Li 1992, Gladkikh 2015, and others). Nearly all is of liquid drops, whose works were divided by 0.78, the median ratio of the liquids' measured tensions to the calculated surface energies. On 46 pairs, changes were 0.73 J/m² off, against 0.84 for predicting none, but changes of substrate alone were no better than predicting none, and Fe, Co and Ni on silica came out about 1 J/m² too low. So the least change is supported only for a change of metal. A single contact angle, fitted to all pairs, does better, at 0.60. Pairs that reacted in the laboratory were left out, though some are allowed here, such as Ti on MgO. The angle was not scored, and the height and the barrier are unchecked. Three pairs that were found later, on Y₂O₃ and BaTiO₃, were missed by 0.4 to 0.6 J/m², and leave those figures nearly as they are. Only 16 of the listed crystals were compared, so the rest are unchecked, as are films of Sb, Bi and compounds.", "properties": {"work of adhesion": {"bar": "missed, with an error in a change of 0.73 J/m² where at most 0.45 was allowed, and 73% of signs right where 80% were needed", "least_change_taken_as_resolved": "0.8 J/m²"}}, "failed": {"a work of adhesion's change between two substrates": "an error in a change of 0.68 J/m², against a bar of 0.45 and 0.60 for predicting no change"}}, "work_of_adhesion_J_per_m2": 0.38, "work_to_part_J_per_m2": 0.38, "work_to_part_before_sides_relax_J_per_m2": 0.39, "work_to_part_by_PET_MAD_J_per_m2": 0.19, "contact_angle_degrees": 111, "metal_surface_energy_J_per_m2": 0.59, "ceramic_surface_energy_mean_of_both_faces_J_per_m2": 1.44, "first_layer_above_highest_ceramic_atom_angstrom": 2.88, "first_layer_to_nearest_ceramic_atom": {"Sn–O": {"least_angstrom": 2.77, "mean_angstrom": 3.24}, "Sn–Hf": {"least_angstrom": 3.96, "mean_angstrom": 4.32}, "Sn–Ge": {"least_angstrom": 3.74, "mean_angstrom": 4.13}}, "in_the_top_angstrom_of_a_cell_of_the_bare_face": "2 O, 1 Ge and 1 Hf", "area_angstrom2": 93.9, "film_principal_strains": [0.0447, -0.0286], "angle_as_laid_between_film_shortest_in_plane_bond_and_face_shortest_repeat_degrees": 4.4, "k_mesh": [4, 2, 1], "electron_barrier_with_HSE06_edges_eV": 1.47, "ceramic_HSE06_gap_on_its_mesh_eV": 6.27, "barrier_range_over_the_middle_atoms_eV": 0.2, "barrier_definition": "The bulk's HSE06 conduction edge, lined up on the electrostatic potential at the slab's middle atoms, less the slab's r²SCAN+rVV10 Fermi level. The range is the span of those atoms' line-ups. That span is between single sites of a thin, relaxed slab, and isn't the mean's error. In 173 test designs the innermost atoms alone moved the mean by at most about 0.25 eV.", "bulk_HSE06_and_r2SCAN_edges_seconds_on_16_CPUs": 67, "crystals": ["HfGeO₄ is indexed in I41/a, with a = 4.846 Å, c = 10.479 Å, as DFT relaxed it. It started from the Crystallography Open Database's entry 1001684, which PET-MAD relaxed first."], "structure_relaxed_by_PET_MAD": {"cell_angstrom": [[4.846, 4.846, 0.0], [-9.691, 9.691, 0.0], [0.0, 0.0, 32.356]], "elements": ["O", "O", "O", "O", "O", "O", "O", "O", "Hf", "Hf", "Hf", "Hf", "Ge", "Ge", "Ge", "Ge", "O", "O", "O", "O", "O", "O", "O", "O", "O", "O", "O", "O", "O", "O", "O", "O", "Ge", "Ge", "Ge", "Ge", "Hf", "Hf", "Hf", "Hf", "O", "O", "O", "O", "O", "O", "O", "O", "O", "O", "O", "O", "O", "O", "O", "O", "Hf", "Hf", "Hf", "Hf", "Ge", "Ge", "Ge", "Ge", "O", "O", "O", "O", "O", "O", "O", "O", "O", "O", "O", "O", "O", "O", "O", "O", "Hf", "Hf", "Hf", "Hf", "Ge", "Ge", "Ge", "Ge", "O", "O", "O", "O", "O", "O", "O", "O", "Sn", "Sn", "Sn", "Sn", "Sn", "Sn", "Sn", "Sn", "Sn", "Sn", "Sn", "Sn", "Sn", "Sn", "Sn", "Sn", "Sn", "Sn", "Sn", "Sn", "Sn", "Sn", "Sn", "Sn", "Sn", "Sn", "Sn", "Sn", "Sn", "Sn", "Sn", "Sn", "Sn", "Sn", "Sn", "Sn", "Sn", "Sn", "Sn", "Sn"], "positions_angstrom": [[-3.8, 6.029, 5.5], [-3.8, 10.874, 5.5], [1.046, 1.183, 5.5], [1.046, 6.029, 5.5], [-1.046, 8.507, 5.5], [-5.892, 8.507, 5.5], [-5.892, 13.353, 5.5], [-1.046, 3.662, 5.5], [-2.423, 9.691, 6.467], [-7.268, 9.691, 6.467], [2.423, 4.845, 6.467], [-2.423, 4.845, 6.467], [-4.846, 7.268, 6.219], [-4.846, 12.114, 6.219], [-0.0, 2.422, 6.219], [-0.0, 7.268, 6.219], [-3.606, 8.15, 7.172], [-3.606, 12.995, 7.172], [1.24, 3.304, 7.172], [1.24, 8.15, 7.172], [-1.24, 6.387, 7.172], [-6.086, 6.387, 7.172], [-6.086, 11.232, 7.172], [-1.24, 1.541, 7.172], [-1.326, 8.852, 8.188], [-6.171, 8.852, 8.188], [3.52, 4.006, 8.188], [-1.326, 4.006, 8.188], [-3.52, 5.685, 8.188], [-3.52, 10.53, 8.188], [-8.366, 10.53, 8.188], [1.326, 5.685, 8.188], [-0.0, 9.691, 9.004], [-4.846, 9.691, 9.004], [4.846, 4.846, 9.004], [-0.0, 4.846, 9.004], [-2.423, 7.268, 9.004], [-2.423, 12.114, 9.004], [2.423, 2.423, 9.004], [2.423, 7.268, 9.004], [-0.836, 6.145, 9.866], [-5.682, 6.145, 9.866], [-5.682, 10.991, 9.866], [-0.836, 1.3, 9.866], [-4.01, 8.392, 9.866], [-4.01, 13.237, 9.866], [0.836, 3.546, 9.866], [0.836, 8.392, 9.866], [-3.258, 6.163, 10.816], [-3.258, 11.01, 10.818], [-8.104, 11.009, 10.818], [1.588, 6.164, 10.821], [-1.585, 8.376, 10.816], [-6.432, 8.37, 10.818], [3.26, 3.532, 10.818], [-1.586, 3.524, 10.818], [-4.842, 7.268, 11.614], [-4.848, 12.112, 11.61], [0.002, 2.422, 11.614], [-0.003, 7.266, 11.61], [-2.416, 4.848, 11.629], [-2.425, 9.691, 11.637], [-7.259, 9.694, 11.629], [2.421, 4.845, 11.641], [-1.097, 5.686, 12.477], [-1.11, 10.54, 12.493], [-5.942, 10.534, 12.477], [3.736, 5.695, 12.499], [-3.744, 8.845, 12.477], [-8.582, 8.847, 12.478], [1.1, 3.998, 12.478], [-3.734, 3.998, 12.479], [-3.671, 6.395, 13.514], [-3.655, 11.235, 13.527], [1.174, 1.549, 13.518], [1.187, 6.39, 13.526], [-1.166, 8.141, 13.507], [-6.016, 8.134, 13.528], [-6.012, 12.989, 13.511], [-1.174, 3.287, 13.533], [0.017, 9.681, 14.144], [-4.841, 9.69, 14.174], [-4.819, 14.521, 14.146], [0.002, 4.844, 14.174], [-2.415, 7.264, 14.437], [-2.429, 12.129, 14.442], [-7.26, 12.11, 14.441], [2.404, 7.293, 14.442], [-3.444, 8.518, 15.181], [-8.307, 8.531, 15.182], [1.4, 3.674, 15.183], [-3.472, 3.69, 15.19], [-1.374, 6.023, 15.18], [-1.386, 10.888, 15.254], [-6.219, 10.868, 15.18], [3.444, 6.047, 15.264], [-1.414, 10.67, 17.693], [1.431, 9.683, 18.169], [-4.25, 11.575, 18.2], [-2.346, 17.424, 18.234], [-5.322, 18.388, 18.232], [-0.508, 13.56, 18.255], [2.479, 12.584, 18.232], [-3.438, 14.539, 18.115], [-6.252, 15.513, 17.621], [-9.096, 16.417, 18.214], [1.178, 13.001, 20.972], [-0.747, 7.16, 20.982], [-1.743, 13.959, 21.001], [-4.635, 14.932, 20.891], [-7.503, 15.878, 20.907], [-0.142, 10.202, 20.885], [-6.908, 18.923, 20.975], [-3.005, 11.15, 20.931], [-1.069, 16.969, 20.996], [-3.994, 17.932, 20.96], [-1.049, 10.494, 23.922], [1.859, 9.525, 23.922], [-3.956, 11.464, 23.922], [-2.018, 17.278, 23.922], [-4.925, 18.248, 23.922], [-0.806, 13.644, 23.922], [2.101, 12.675, 23.922], [-3.714, 14.613, 23.922], [-6.621, 15.582, 23.922], [-9.528, 16.552, 23.922], [1.374, 12.917, 26.856], [-0.564, 7.102, 26.856], [-1.533, 13.886, 26.856], [-4.44, 14.856, 26.856], [-7.348, 15.825, 26.856], [-0.322, 10.252, 26.856], [-7.106, 18.974, 26.856], [-3.229, 11.221, 26.856], [-1.291, 17.036, 26.856], [-4.198, 18.005, 26.856]]}, "structure_relaxed_by_DFT": {"cell_angstrom": [[4.846, 4.846, 0.0], [-9.691, 9.691, 0.0], [0.0, 0.0, 32.356]], "elements": ["O", "O", "O", "O", "O", "O", "O", "O", "Hf", "Hf", "Hf", "Hf", "Ge", "Ge", "Ge", "Ge", "O", "O", "O", "O", "O", "O", "O", "O", "O", "O", "O", "O", "O", "O", "O", "O", "Ge", "Ge", "Ge", "Ge", "Hf", "Hf", "Hf", "Hf", "O", "O", "O", "O", "O", "O", "O", "O", "O", "O", "O", "O", "O", "O", "O", "O", "Hf", "Hf", "Hf", "Hf", "Ge", "Ge", "Ge", "Ge", "O", "O", "O", "O", "O", "O", "O", "O", "O", "O", "O", "O", "O", "O", "O", "O", "Hf", "Hf", "Hf", "Hf", "Ge", "Ge", "Ge", "Ge", "O", "O", "O", "O", "O", "O", "O", "O", "Sn", "Sn", "Sn", "Sn", "Sn", "Sn", "Sn", "Sn", "Sn", "Sn", "Sn", "Sn", "Sn", "Sn", "Sn", "Sn", "Sn", "Sn", "Sn", "Sn", "Sn", "Sn", "Sn", "Sn", "Sn", "Sn", "Sn", "Sn", "Sn", "Sn", "Sn", "Sn", "Sn", "Sn", "Sn", "Sn", "Sn", "Sn", "Sn", "Sn"], "positions_angstrom": [[-3.8, 6.029, 5.5], [-3.8, 10.874, 5.5], [1.046, 1.183, 5.5], [1.046, 6.029, 5.5], [-1.046, 8.507, 5.5], [-5.892, 8.507, 5.5], [-5.892, 13.353, 5.5], [-1.046, 3.662, 5.5], [-2.423, 9.691, 6.467], [-7.268, 9.691, 6.467], [2.423, 4.845, 6.467], [-2.423, 4.845, 6.467], [-4.846, 7.268, 6.219], [-4.846, 12.114, 6.219], [0.0, 2.422, 6.219], [0.0, 7.268, 6.219], [-3.606, 8.15, 7.172], [-3.606, 12.995, 7.172], [1.24, 3.304, 7.172], [1.24, 8.15, 7.172], [-1.24, 6.387, 7.172], [-6.086, 6.387, 7.172], [-6.086, 11.232, 7.172], [-1.24, 1.541, 7.172], [-1.326, 8.852, 8.188], [-6.171, 8.852, 8.188], [3.52, 4.006, 8.188], [-1.326, 4.006, 8.188], [-3.52, 5.685, 8.188], [-3.52, 10.53, 8.188], [-8.366, 10.53, 8.188], [1.326, 5.685, 8.188], [-0.0, 9.691, 9.004], [-4.846, 9.691, 9.004], [4.846, 4.846, 9.004], [-0.0, 4.846, 9.004], [-2.423, 7.268, 9.004], [-2.423, 12.114, 9.004], [2.423, 2.423, 9.004], [2.423, 7.268, 9.004], [-0.836, 6.145, 9.866], [-5.682, 6.145, 9.866], [-5.682, 10.991, 9.866], [-0.836, 1.3, 9.866], [-4.01, 8.392, 9.866], [-4.01, 13.237, 9.866], [0.836, 3.546, 9.866], [0.836, 8.392, 9.866], [-3.258, 6.159, 10.796], [-3.259, 11.004, 10.798], [-8.104, 11.005, 10.799], [1.588, 6.158, 10.798], [-1.587, 8.378, 10.796], [-6.432, 8.376, 10.798], [3.26, 3.532, 10.8], [-1.586, 3.53, 10.797], [-4.844, 7.269, 11.647], [-4.847, 12.111, 11.65], [0.0, 2.422, 11.649], [-0.001, 7.265, 11.646], [-2.42, 4.846, 11.638], [-2.425, 9.69, 11.644], [-7.266, 9.691, 11.642], [2.423, 4.845, 11.646], [-1.096, 5.68, 12.459], [-1.1, 10.53, 12.461], [-5.942, 10.526, 12.462], [3.744, 5.686, 12.469], [-3.746, 8.848, 12.462], [-8.59, 8.851, 12.461], [1.098, 4.004, 12.46], [-3.742, 4.004, 12.457], [-3.668, 6.387, 13.473], [-3.668, 11.224, 13.479], [1.171, 1.544, 13.479], [1.172, 6.387, 13.477], [-1.165, 8.143, 13.468], [-6.01, 8.138, 13.479], [-6.012, 12.993, 13.477], [-1.173, 3.297, 13.481], [0.01, 9.686, 14.177], [-4.844, 9.683, 14.206], [-4.835, 14.534, 14.192], [-0.001, 4.841, 14.199], [-2.414, 7.264, 14.414], [-2.417, 12.105, 14.411], [-7.264, 12.112, 14.417], [2.417, 7.27, 14.414], [-3.433, 8.51, 15.141], [-8.293, 8.505, 15.128], [1.403, 3.672, 15.137], [-3.458, 3.669, 15.138], [-1.389, 6.02, 15.139], [-1.386, 10.861, 15.15], [-6.237, 10.868, 15.134], [3.441, 6.026, 15.162], [-1.456, 10.65, 18.001], [1.423, 9.697, 18.045], [-4.328, 11.603, 18.081], [-2.402, 17.434, 18.128], [-5.344, 18.414, 18.055], [-0.523, 13.576, 18.01], [2.455, 12.593, 18.161], [-3.401, 14.538, 17.922], [-6.245, 15.47, 17.916], [-9.137, 16.45, 18.128], [1.137, 13.018, 20.876], [-0.809, 7.206, 20.881], [-1.73, 13.975, 20.774], [-4.635, 14.941, 20.744], [-7.564, 15.906, 20.839], [-0.103, 10.201, 20.825], [-6.876, 18.911, 20.817], [-3.018, 11.176, 20.83], [-1.073, 16.992, 20.86], [-3.986, 17.953, 20.822], [-1.052, 10.515, 23.804], [1.855, 9.546, 23.804], [-3.96, 11.484, 23.804], [-2.022, 17.299, 23.804], [-4.929, 18.268, 23.804], [-0.81, 13.665, 23.804], [2.097, 12.696, 23.804], [-3.718, 14.634, 23.804], [-6.625, 15.603, 23.804], [-9.532, 16.572, 23.804], [1.37, 12.938, 26.737], [-0.568, 7.123, 26.737], [-1.537, 13.907, 26.737], [-4.444, 14.876, 26.737], [-7.352, 15.845, 26.737], [-0.326, 10.273, 26.737], [-7.11, 18.995, 26.737], [-3.233, 11.242, 26.737], [-1.295, 17.057, 26.737], [-4.202, 18.026, 26.737]]}, "run_times": ["search of a film's placings with PET-MAD (136 atoms): 101 s on 16 vCPUs (Intel Xeon).", "r²SCAN+rVV10 relaxation of a slab, 5 runs (40 to 136 atoms): 36 to 580 s each on 16 vCPUs (AMD EPYC, Intel Xeon).", "r²SCAN+rVV10 levels of a slab (136 atoms): 86 s on 16 vCPUs (AMD EPYC)."]}